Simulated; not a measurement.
{"formula": "Cs2Rb3PuO6", "space_group": "C2/m", "property": "refractive index and optical absorption", "method": {"name": "r²SCAN by independent particles, moved to HSE06's gap, without excitons, local fields, phonons or spin–orbit coupling", "program": "dft", "known_error": "We have no test on magnets, and in our tests on 54 other crystals with direct gaps over 1.2 eV, it missed the refractive index measured below the gap by 3% on average."}, "notes": ["In a magnet one shift for all transitions is crude, and those within an ion's own shell, which colour many such crystals, are missing. With Pu, spin–orbit coupling could lower the edge by anything from almost nothing to about 1.2 eV, and no value from this spectrum is corrected for that. If p, d or f levels of Pu form a band edge, spin–orbit coupling mixes them, which can brighten a weak or forbidden transition, though not one that parity forbids. r²SCAN misplaces the f levels of Pu, so the transitions from or to them are unreliable.", "Spin–orbit coupling, which is left out, splits a partly filled f shell, and may change the gap and this spectrum markedly.", "The onsets share the error of HSE06's gap. We have no test on such magnets, and in our tests on four magnetic dioxides of actinides HSE06 missed the measured gap by 0.3 eV on average.", "Coordinates of k are in the reciprocal axes of the conventional cell.", "The remaining notes are on the crystal's structure and ground state.", "A partly filled 5f shell has several states in r²SCAN, and a calculation can end in one that is up to 0.1 eV per atom above the lowest, with another gap and another ranking of the magnetic orders.", "r²SCAN puts the filled 5f levels of plutonium too high and the empty ones too low, so the real gap may be much wider than r²SCAN's, as it was by 1.5 to 2 eV in our tests of three dioxides.", "With spin–orbit coupling a gap in r²SCAN is usually too narrow, so it needn't be nearer the real one than the gap without.", "r²SCAN can choose the wrong magnetic order, or give one to a crystal that really has none."], "caution": "The crystal's structure or ground state is in some doubt; see the notes after the results.", "structure": {"cell": {"a": 7.072, "b": 12.177, "c": 6.597, "beta": 111.65}, "sites": [["Cs", "4g", 0, 0.1674, 0], ["Rb", "2c", 0, 0, 0.5], ["Rb", "4h", 0, 0.34, 0.5], ["Pu", "2b", 0, 0.5, 0], ["O", "4i", 0.3299, 0, 0.187], ["O", "8j", 0.1809, 0.383, 0.1951]], "relaxed_in": "r²SCAN", "starting_structure": "a calculated one from the Alexandria database"}, "values": {"refractive_index_at_long_wavelengths": 1.87, "electronic_permittivity": 3.52, "refractive_index_at_589_nm": 1.94, "refractive_index_at_589_nm_by_polarisation": {"at 26° from a": 1.94, "along b": 1.95, "at 48° from c": 1.95}, "birefringence_at_long_wavelengths": 0.01, "birefringence_at_589_nm": 0.014, "abbe_number": 15, "onset_of_direct_absorption_at_1_per_μm_eV": 3.49, "onset_above_band_gap_eV": 0.09, "onset_of_direct_absorption_at_10_per_μm_eV": 3.56, "direct_absorption_at_589_nm_per_μm": 0, "efficiency_of_an_ideal_solar_cell_0.5_μm_thick_by_direct_absorption_percent": 1.3}, "ground_state": {"method": "r²SCAN", "program": "dft", "energy_above_hull_meV_per_atom": 13, "magnetic_order": "ferromagnetic", "kind_of_order_is_decided_in_this_method": false}, "notes_on_the_results": {"notes": ["Every transition is moved up by 1.07 eV, which makes the least direct gap 3.42 eV, as in HSE06. The band gap in HSE06 is 3.39 eV, and without phonons nothing is absorbed between the two.", "The transition across r²SCAN's least direct gap, at the zone-boundary point k = (0, 1, 0), is forbidden or nearly so: its Kane energy 2|p|²/m is under 0.01 eV. The first transition at that point whose mean Kane energy is 1 eV or more lies 2.19 eV higher.", "The polarisations' onsets lie close together: their spread, from where one reaches 1 per μm to where all do, is 0.04 eV.", "Up to 10 eV, the mean ε₂, smoothed by 0.1 eV, has 5 peaks, of which the lowest in energy and the most prominent are 3.3 at 3.9 eV, 4.9 at 6.0 eV, 5.0 at 6.9 eV and 2.8 at 7.7 eV.", "The remaining notes are on the crystal's structure and ground state.", "The ground state's moments on plutonium are the spins alone, without the orbital moments that spin–orbit coupling brings. The real moments on plutonium, and their order, may be quite different, or they may vanish.", "The magnetic order is undecided, since the lowest states are too close to rank with confidence."]}, "run_times": {"this_property": ["HSE06 single point with band energies, 2 runs (12 atoms, 30 k-points, bands at 7 k-points, spin-polarised): 4.6 to 5.5 min each on 16 vCPUs (Intel Xeon).", "PBEsol+U single point, 2 runs (12 atoms, 12 k-points, spin-polarised): 15 to 19 s each on 4 vCPUs (Intel Xeon).", "PBEsol+U search for the lowest filling of the orbitals (12 atoms, 12 k-points, spin-polarised, light settings): 87 s on 4 vCPUs (Intel Xeon).", "r²SCAN single point with independent-particle optics, 2 runs (12 atoms, 160 k-points, spin-polarised): 42 s (1 k-point for the optics, 33 empty bands) and 7.8 min (62 empty bands, k·p interpolation between the k-points) on 16 vCPUs (Intel Xeon).", "Together these used 5.1 vCPU-hours."]}}